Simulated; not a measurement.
{"formula": "Na2LaCeSn2", "space_group": "P-6m2", "property": "Bader charges", "method": {"name": "r²SCAN, with Bader's analysis of the density", "program": "our DFT code", "known_error": "In our tests on over 100 crystals, our DFT code's and VASP's mean charges of an element differed by 0.01 e in the median, and by about 0.3 e at most, in perchlorates, where our DFT code's match a calculation with all the electrons."}, "notes": ["A Bader charge is not an oxidation state: in a salt it's usually smaller, and in an alloy it also counts how the atoms share the space.", "Our own script averages the atoms' charges, and gives any maximum of the density on a bond between two like atoms of a non-metal or metalloid to those atoms.", "Electrons between the atoms, as in an electride, count as an atom's unless the density has a maximum there.", "The values leave out spin–orbit coupling.", "The remaining notes are on the crystal's structure and ground state.", "r²SCAN leaves the 4f electron of trivalent Ce at the Fermi level, which can make an insulator a metal. A partly filled 4f shell has several states in r²SCAN, and a calculation can end in one that is up to 0.1 eV per atom above the lowest.", "r²SCAN can give a metal moments that are too large, or that the real one lacks, and can choose the wrong order."], "caution": "The crystal's structure or ground state is in some doubt; see the notes after the results.", "values": {"mean_charges_e": {"Na": 0.75, "La": 1.3, "Ce": 1.27, "Sn": -2.04}, "mean_basin_volumes_Å3": {"Na": 11.0, "La": 27.8, "Ce": 27.3, "Sn": 51.9}}, "structure": {"cell": {"a": 5.594, "c": 6.68}, "sites": [["Na", "2g", 0, 0, 0.2531], ["La", "1c", "1/3", "2/3", 0], ["Ce", "1f", "2/3", "1/3", 0.5], ["Sn", "1d", "1/3", "2/3", 0.5], ["Sn", "1e", "2/3", "1/3", 0]], "relaxed_in": "r²SCAN", "starting_structure": "a calculated one from the Open Quantum Materials Database"}, "ground_state": {"method": "r²SCAN", "program": "our DFT code", "energy_above_hull_meV_per_atom": 13, "magnetic_order": "antiferromagnetic", "kind_of_order_is_decided_in_this_method": false}, "notes_on_the_results": {"notes": ["The remaining notes are on the crystal's structure and ground state.", "The magnetic order is undecided, since the lowest states are too close to rank with confidence.", "Spin–orbit coupling takes the ground state's density of states at the Fermi level from 0.16 to 0.19 per eV per atom."]}, "run_times": {"this_property": ["Our DFT code, r²SCAN single point with Bader charges (12 atoms, 432 k-points, spin-polarised): 4.0 min on 16 vCPUs (Intel Xeon)."]}}